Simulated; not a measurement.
{"formula": "Ga4As3P", "space_group": "P-43m", "property": "point defect", "of": {"defect": "O on As's site"}, "method": {"name": "r²SCAN supercell at one k-point, searched from several starting structures in PBEsol, corrected for its size, and set against HSE06's band edges", "program": "VASP 6.6.1, with our DFT code for the band edges and the permittivity, and pydefect 0.10.1 for the correction", "known_error": "Twenty donors' levels were 0.15 eV from measured ones on average, but the seven deeper than 0.1 eV were 0.4 off and the worst 1.4; formation energies were 0.5 eV off for Schottky and Frenkel pairs, nearly all in halides, and a like calculation of neutral oxygen vacancies was 0.8 eV off."}, "notes": ["O₂ is taken as no richer than at 1000 K and 1 bar, and all else is at 0 K.", "The remaining notes are on the crystal's structure and ground state.", "The gap in r²SCAN is typically 20 to 30% too narrow, by our tests."], "caution": "Some of these results are doubtful; see the notes after them.", "values": {"host_band_gap_eV": 1.67, "stable_charges": [1, -1], "transition_levels": [{"charges": "+1/-1", "above_valence_band_eV": 0.91, "below_conduction_band_eV": 0.76}], "formation_energy_with_fermi_level_at_valence_band_top_eV": {"+1": 1.59, "0": 2.65, "-1": 3.41, "-2": 5.58, "-3": 7.55}, "formation_energy_with_fermi_level_in_mid_gap_eV": 2.42, "growth_for_these_energies": {"favours_the_defect": "most", "chemical_potentials_from_elements_at_0_K_eV": {"O": -3.54, "As": -0.91}, "in_equilibrium_with": ["the phases into which the crystal would decompose, in its place", "solid GaP from the Materials Project", "solid GaO from our own calculations"]}, "capture_of_a_carrier": {"charge_before": 0, "captures": "electron", "zero_phonon_line_eV": 0.92, "relaxation_energy_eV": 0.72, "mean_phonon_energy_meV": 8, "huang_rhys_factor": 94.5, "classical_barrier_to_nonradiative_capture_eV": 0.01, "emission_peak_if_radiative_eV": null, "emission_width_at_300_K_eV": null}}, "structure": {"cell": {"a": 5.611}, "sites": [["Ga", "4e", 0.2457, 0.2457, 0.2457], ["As", "3c", 0, 0.5, 0.5], ["P", "1a", 0, 0, 0]], "relaxed_in": "r²SCAN", "starting_structure": "an ordered model of a disordered alloy, made by putting other elements into a structure from the Materials Project or the Crystallography Open Database and relaxing it with the learned potential PET-OMat"}, "ground_state": {"method": "r²SCAN", "program": "our DFT code", "energy_above_hull_meV_per_atom": 5, "magnetic_order": "none"}, "notes_on_the_results": {"notes": ["Charges from +1 to −3 were calculated, in a supercell of 48 atoms whose images lie 9.7 Å apart. There, at one mean-value k-point, away from Γ, VASP relaxed 15 defect structures with PBEsol, and then, with r²SCAN, the best at each charge that the defect held. A relaxation stops, often at its first step in the second functional, once it is predicted to gain under 4 meV more in the first or 8 meV in the second, and that gain is counted. One that runs out of steps may have up to 50 meV left. The size correction (after Kumagai and Oba) uses a static permittivity of 12.9.", "Aligned by the mean electrostatic potential, HSE06's valence-band top lies 0.18 eV below r²SCAN's, and its conduction-band bottom 0.23 eV above r²SCAN's, whose gap is 1.26 eV with the supercell's settings. Unless it is said below, a deep level stays put while those edges move, so its depth changes by that edge's shift.", "The level (+1/−1) takes more than one electron at once (negative U), and there the charge 0 lies 0.16 eV higher.", "At a charge of +1, it has 4 Ga at 2.16 to 2.19 Å, where As had 4 Ga at 2.44 Å. At a charge of −1, it has 3 Ga at 1.94 to 2.10 Å, where As had 4 Ga at 2.44 Å, and lies 0.8 Å off the site, and one Ga atom has moved 0.9 Å towards the defect's site.", "These energies put the crystal 5 meV per atom above its competing phases of other formulas, which is within the functional's error, so it is taken as level with them, which narrows the chemical potentials' range or fixes them.", "At a charge of 0 the defect can capture an electron from the conduction-band bottom, which frees 0.92 eV. The atoms then move, by 9.1 amu^½ Å in mass-weighted distance, and give 0.72 eV to phonons, so the emission peaks at 0.20 eV. By the forces that set off that motion, the phonons' mean energy is 8 meV, and so the Huang–Rhys factor is 94. That makes the band 0.17 eV wide at half its height in the cold, and 0.45 eV at 300 K. The two states' parabolas cross 0.01 eV up, which is the classical barrier to capture without light. Any error in HSE06's gap passes into these energies. This capture is at the level (0/−1), 0.75 eV above the valence-band top and 0.92 eV below the conduction-band bottom. That isn't among the levels above, since the state at a charge of 0 misses being stable by 0.16 eV where it comes nearest. In that state, with one unpaired electron and 42% of the atoms' spin on four Ga, it has 4 Ga at 2.14 Å, where As had 4 Ga at 2.44 Å. Stiff modes rule the phonons' mean energy, so the Huang–Rhys factor is a lower bound. By these energies so much of what the capture frees goes to phonons that it would hardly give light, so its peak and width are only for information. In our tests in GaN, this method's emission peaks were 0.15 to 0.9 eV too low.", "At a charge of −2, where it isn't stable, the last carriers may be the band's own, which only so small a cell holds near the defect. Only the nearest neighbours are listed, so longer bonds may be left out."]}, "run_times": {"this_property": ["Our DFT code, r²SCAN single point (8 atoms, 54 k-points): 6 s on 4 vCPUs (AMD EPYC).", "Our DFT code, HSE06 single point with band energies (8 atoms, 5×5×5 k-mesh, bands at 2 k-points): 35 s on 16 vCPUs (AMD EPYC).", "Our DFT code, r²SCAN single point with band energies (8 atoms, 5×5×5 k-mesh, bands at 4 k-points): 7 s on 4 vCPUs (AMD EPYC).", "Our DFT code, r²SCAN DFPT Γ-point phonons, permittivity and Born charges with their ground state (8 atoms, 128 k-points, 432-point k-mesh for the density and further k-points of its own for the field's response): 66 s on 16 vCPUs (AMD EPYC).", "pydefect, finite-size charge corrections, 18 runs: 2 to 4 s each on 4 vCPUs, summing to 40 s.", "Its runs, timed or not, include those on the perfect crystal, and any on an element, but not those behind its hull of competing phases."]}}